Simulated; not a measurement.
{"formula": "Sr2AgZnF8", "space_group": "P-1", "property": "orbital make-up of the electronic states", "method": {"name": "r²SCAN, with Löwdin's projections of the states", "program": "our DFT code", "known_error": "In our tests on 61 crystals, our DFT code and VASP agreed within 0.05 eV on a centre and 1 point on a share nine times in ten, but another choice of orbitals often changes a share by 10 to 60% of itself, and typically moves a centre by 0.1 eV, or by 0.3 for an early metal's d and 0.7 for a metal's p."}, "notes": ["Our DFT code projects the states on free atoms' orbitals, made orthogonal by Löwdin's method, and our own script averages over energy, so counts and shares are approximate.", "A shell's centre is the mean energy of the middle 80% of its filled states, over all its element's atoms, and its marks are the means around their 10% and 90% points. Its count includes its share of the bonds, so a formally empty shell has one too.", "What a shell has below the lowest energy that is counted, as in the 2s bands of N, O and F, is left out, so its count can be short.", "In our tests against measurement (in arXiv:1505.05245 and arXiv:2007.11150), r²SCAN put the d states of Zn and Cd 1.6 to 3.2 eV too high.", "Energies are from the valence-band top, and states are counted down to −12 eV, or −17 for Zn 3d. A shell may have gaps between its marks, so its centre is a mean and needn't be a level. Weight in a distant band can pull a mark far out, and the centre too.", "The shares of the highest filled and the lowest empty state are means over any states that are degenerate with them. Those within 0.3 eV can differ, since a flatter band nearby can outweigh that state.", "The rest of the states lies in shells that aren't named, such as most elements' outer s, or in no orbital, as between the atoms. Most metals' empty p shells aren't projected on, so their neighbours' counts and shares take in part of that weight.", "The empty d shell of Sr is projected on for the shares, and not for the counts.", "The d shell of Sr is wide enough to take in part of the neighbours' states, so its weight in the filled states can be too high.", "The remaining notes are on the crystal's structure and ground state.", "r²SCAN can choose the wrong magnetic order, or give one to a crystal that really has none."], "caution": "The crystal's structure or ground state is in some doubt; see the notes after the results.", "values": {"filled_shells": {"Ag 4d": {"electrons_per_atom": 9.3, "centre_eV": -2.4, "lower_mark_eV": -4.6, "upper_mark_eV": -0.8}, "Zn 3d": {"electrons_per_atom": 9.9, "centre_eV": -3.94, "lower_mark_eV": -5.0, "upper_mark_eV": -1.7}, "F 2p": {"electrons_per_atom": 5.7, "centre_eV": -2.76, "lower_mark_eV": -4.4, "upper_mark_eV": -1.4}}, "shares_within_0.3_eV_of_the_valence_band_top_percent": {"F 2p": 52, "Ag 4d": 44, "Sr 4d": 1, "the rest": 2}, "shares_within_0.3_eV_of_the_conduction_band_bottom_percent": {"Ag 4d": 58, "F 2p": 39, "Sr 4d": 1, "the rest": 3}, "shares_of_the_highest_filled_state_percent": {"F 2p": 55, "Ag 4d": 43, "Zn 3d": 1, "the rest": 2}, "shares_of_the_lowest_empty_state_percent": {"Ag 4d": 58, "F 2p": 37, "Sr 4d": 2, "the rest": 3}, "other_spins_edge_below_the_valence_band_top_eV": 0.58, "other_spins_edge_above_the_conduction_band_bottom_eV": 3.18, "top_and_bottom_have_opposite_spins": true}, "structure": {"cell": {"a": 4.097, "b": 5.474, "c": 8.124, "alpha": 82.49, "beta": 88.67, "gamma": 82.14}, "sites": [["Ag", "1a", 0, 0, 0], ["Sr", "2i", 0.4995, 0.4957, 0.2561], ["Zn", "1b", 0, 0, 0.5], ["F", "2i", 0.0534, 0.2351, 0.3015], ["F", "2i", 0.0553, 0.2362, 0.7769], ["F", "2i", 0.4086, 0.7732, 0.4719], ["F", "2i", 0.4328, 0.7561, 0.9762]], "relaxed_in": "r²SCAN", "starting_structure": "a calculated one from the Alexandria database"}, "ground_state": {"method": "r²SCAN", "program": "our DFT code", "energy_above_hull_meV_per_atom": 61, "magnetic_order": "ferromagnetic", "kind_of_order_is_decided_in_this_method": false}, "notes_on_the_results": {"notes": ["The remaining notes are on the crystal's structure and ground state.", "The magnetic order is undecided, since the lowest states are too close to rank with confidence.", "The gap depends on the order: in r²SCAN and on the same k-points, another state, with opposed spins and no net moment, has a gap that is 0.08 eV wider.", "Without a U, the gap in r²SCAN of a compound with moments on an open d shell can be several times too narrow."]}, "run_times": {"this_property": ["Our DFT code, r²SCAN single point with density of states, 2 runs (12 atoms, 90 k-points, 1,078-point k-mesh for the density of states, spin-polarised): 51 to 60 s each on 16 vCPUs (AMD EPYC).", "Of these, the runs added for the analysis of the shells (methods run: r²SCAN) used 14 vCPU-minutes.", "Of these, the runs added for the analysis of the band edges (methods run: r²SCAN) used 16 vCPU-minutes.", "A calculation may also rest on runs that weren't added for it."]}}